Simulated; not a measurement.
{"formula": "LuVO4", "space_group": "I4_1/a", "property": "point defect", "of": {"defect": "N on O's site"}, "method": {"name": "r²SCAN supercell at one k-point, searched from several starting structures in PBEsol, relaxed in VASP, given its energies by single points in our DFT code, corrected for its size, and set against HSE06's band edges", "program": "VASP 6.6.1 for the supercells' structures, with our DFT code for their energies, our DFT code for the band edges and the permittivity, and pydefect 0.10.1 for the correction", "known_error": "Twenty-four acceptors' levels were 0.26 eV from measured ones on average, and mostly too deep; formation energies were 0.5 eV off for Schottky and Frenkel pairs, nearly all in halides, and a like calculation of neutral oxygen vacancies was 0.8 eV off. All those tests but the oxygen vacancies' had VASP's energies for the supercells, and not our DFT code's. The cells weren't relaxed again in our DFT code, which would usually change the energies only slightly. A capture's relaxation and emission peak are more sensitive to that."}, "notes": ["Charges from +3 to −1 were calculated, in a supercell of 60 atoms whose images lie 9.6 Å apart. There, at one mean-value k-point, away from Γ, VASP relaxed 16 defect structures with PBEsol, and then, with r²SCAN, the best at each charge that the defect held. A relaxation stops, often at its first step in the second functional, once it is predicted to gain under 4 meV more in the first or 8 meV in the second, and that gain is counted. One that runs out of steps may have up to 50 meV left. The size correction (after Kumagai and Oba) uses a static permittivity of 12.2 to 17.7 by axis.", "No charge more positive than +3 was calculated, though it may reach one, so a level may be missing, and the formation energy too high. Only the nearest neighbours are listed, so longer bonds may be left out. In such a compound of V, HSE06's gap may be too wide as well as too narrow, and the levels' depths err with it. The edges' error also passes into the formation energies of charged states, and of those with a shallow or localised carrier.", "The remaining notes are on the crystal's structure and ground state.", "A real form can lie above another if it is made at high pressure or temperature. DFT can also misrank two forms, as r²SCAN puts rutile above anatase, and hcp Co above bcc.", "In our tests on thirteen oxides of pentavalent V, the gap in r²SCAN was from 13% narrower than the measured one to 30% wider, and more often wider."], "values": {"host_band_gap_eV": 4.17, "stable_charges": [3, 1, 0, -1], "further_charges_may_be_stable": true, "transition_levels": [{"charges": "+3/+1", "above_valence_band_eV": 1.73, "below_conduction_band_eV": 2.44}, {"charges": "+1/0", "above_valence_band_eV": null, "below_conduction_band_eV": null}, {"charges": "0/-1", "above_valence_band_eV": 2.07, "below_conduction_band_eV": 2.11}], "formation_energy_with_fermi_level_at_valence_band_top_eV": {"+3": null, "+2": -0.38, "+1": null, "0": 3.07, "-1": 5.13}, "formation_energy_with_fermi_level_in_mid_gap_eV": 3.05, "growth_for_these_energies": {"favours_the_defect": "most", "chemical_potentials_from_elements_at_0_K_eV": {"N": -1.03, "O": -3.02}, "in_equilibrium_with": ["N₂ gas at 1000 K and 1 bar", "solid LuVO₃ from the Materials Project"]}, "unpaired_electrons": {"+3": null, "+1": null, "0": 1, "-1": 0}, "capture_of_a_carrier": {"charge_before": 0, "captures": "electron", "zero_phonon_line_eV": 2.11, "relaxation_energy_eV": null, "mean_phonon_energy_meV": null, "huang_rhys_factor": null, "classical_barrier_to_nonradiative_capture_eV": null, "emission_peak_if_radiative_eV": null, "emission_width_at_300_K_eV": null}}, "structure": {"origin_choice": 2, "cell": {"a": 4.97, "c": 10.991}, "sites": [["Lu", "4a", 0, 0.25, 0.125], ["V", "4b", 0, 0.25, 0.625], ["O", "16f", 0.1502, 0.006, 0.2938]], "relaxed_in": "r²SCAN", "starting_structure": "a calculated one from the Materials Project"}, "ground_state": {"method": "r²SCAN", "program": "our DFT code", "energy_above_hull_meV_per_atom": 21, "magnetic_order": "none"}, "notes_on_the_results": {"notes": ["Aligned by the mean electrostatic potential, HSE06's valence-band top lies 0.71 eV below r²SCAN's, and its conduction-band bottom 0.56 eV above r²SCAN's, whose gap is 2.91 eV with the supercell's settings. Unless it is said below, a deep level stays put while those edges move, so its depth changes by that edge's shift.", "The formation energies and levels are from single points in our DFT code with r²SCAN, at the same k-point, on the structures that VASP relaxed: the perfect cell's and the defect's at charges of +3, +2, +1, 0 and −1, and also as the trapped hole distorts it. The elements' energies are our DFT code's too, as the chemical potentials are. The structures, the spins, the orbitals that decide which states count and the relaxation that follows a capture are VASP's. So are r²SCAN's own gap and band edges above, and the energy by which the perfect crystal traps a carrier, which therefore compares only roughly with the energies here.", "The level (+3/+1) takes more than one electron at once, but there the charge +2 lies 0.06 eV higher, so near that a negative U isn't shown.", "At a charge of −1, it has 1 V at 1.69 Å and 2 Lu at 2.31 Å, where O had 1 V at 1.72 Å and 2 Lu at 2.30 to 2.34 Å. At a charge of 0, with one unpaired electron and 60% of the atoms' spin on one N, it has 1 V at 1.78 Å and 2 Lu at 2.35 Å, where O had 1 V at 1.72 Å and 2 Lu at 2.30 to 2.34 Å. At a charge of +1, it has 1 O at 1.43 Å, 1 V at 1.87 Å and 2 Lu at 2.37 to 2.41 Å, where O had 1 V at 1.72 Å and 2 Lu at 2.30 to 2.34 Å, and lies 0.4 Å off the site, and one O atom has moved 1.0 Å towards the defect's site. At a charge of +3, it has 2 O at 1.41 Å, where O had 1 V at 1.72 Å and 2 Lu at 2.30 to 2.34 Å (of which 2 Lu are now 2.76 to 3.40 Å away and 1 V is now 1.94 Å away), and lies 1.2 Å off the site, and one V atom has moved 0.7 Å away from the defect's site.", "At a charge of 0 the defect can capture an electron from the conduction-band bottom, which frees 2.11 eV. The energy that the atoms then give to phonons is too sensitive to the small forces that were left on the initial structure, so it isn't given, and nor is what follows from it. Any error in HSE06's gap passes into these energies. The electron is taken from its band's edge, though by this method it first traps itself in this crystal, by 0.50 eV, which would lower the zero-phonon line by as much.", "N₂ and O₂ are taken as no richer than at 1000 K and 1 bar, and all else is at 0 K. With the Fermi level near enough to the valence-band top its energy is below zero, so it would form until it had pushed the Fermi level back.", "With two or more holes, this defect may have a lower structure than the search found, since the atoms around it can then bond or move in more ways than were tried. So the values that this is likeliest to change aren't given, and the others are for the structures that were found.", "The remaining notes are on the crystal's structure and ground state.", "The crystal's relaxation began in space group C2/c with 12 atoms in the primitive cell, and ended within 0.03 Å of the higher symmetry of space group I4_1/a.", "The crystal lies 21 meV per atom above another structure of this formula, a measured one (COD 9013518) in space group I4_1/amd."]}, "run_times": {"this_property": ["Our DFT code, r²SCAN single point, 8 runs: from 6 s (12 atoms, 75 k-points) to 44 s (60 atoms, 1 k-point, spin-polarised, charged cell) on 4 vCPUs, summing to 3.2 min.", "Our DFT code, HSE06 single point with band energies (12 atoms, 75 k-points, bands at 2 k-points): 39 s on 16 vCPUs (AMD EPYC).", "Our DFT code, r²SCAN single point with band energies, 2 runs (12 atoms, 128 k-points): 9 s (bands at 4 k-points) and 10 s (bands at 15 k-points) on 4 vCPUs.", "Our DFT code, r²SCAN DFPT Γ-point phonons, permittivity and Born charges with their ground state (12 atoms, 128 k-points, further k-points of its own for the field's response): 24 s on 16 vCPUs (AMD EPYC).", "pydefect, finite-size charge corrections, 25 runs: 2 to 5 s each on 4 vCPUs, summing to 74 s.", "Its runs, timed or not, include those on the perfect crystal, and any on an element, but not those behind its hull of competing phases."]}}